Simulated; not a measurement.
{"formula": "Ca2Pt4Zn3In", "space_group": "P-4m2", "property": "optical response and colour of a metal", "method": {"name": "r²SCAN", "program": "dft", "known_error": "In our tests on 21 metals, its reflectance near 633 nm missed the measured one by 4 percentage points in the median, but by 19 to 28 in copper, TiN and AuAl₂, and in an earlier test by 38 in VN."}, "notes": ["The spectrum is that of independent particles, without local fields or spin–orbit coupling. The free electrons' damping isn't calculated, but taken as 0.1 eV. The transitions between bands are smeared by 0.1 eV, and their lifetimes, which would smooth peaks and dips, are left out.", "A reflectance is a flat surface's at normal incidence, and the colour is that of its mirror reflection in daylight. They and ε are means over polarisations. The film is free-standing and has that mean ε, and the sunlight is AM1.5G. The sphere is far smaller than the wavelength, and a value for a range is a mean over photon energy.", "The lowest plasmon is taken as the first energy at which ε₁ rises through zero with an ε₂ under 2, or under 5 if that zero is sharp. The strongest peak of energy loss can lie far higher. Over 8 eV ε₁ often grazes zero, so the plasmon can be many eV wide, and another zero could have counted. Its energy hasn't been tested against measurement."], "values": {"unscreened_plasma_energy_of_free_electrons_eV": 4.59, "least_unscreened_plasma_energy_over_polarisations_eV": 4.27, "polarisation_of_plasmon_and_onset": "across c", "lowest_plasmon_eV": 9.89, "interband_onset_eV": null, "reflectance_percent": {"450 nm": 55, "550 nm": 65, "633 nm": 68, "650 nm": 68}, "permittivity_at_633_nm": {"ε1": -11, "ε2": 17}, "interband_ε2": {"0.5 eV": 64, "0.75 eV": 50, "1 eV": 41, "1.25 eV": 32, "1.5 eV": 28, "2 eV": 16, "3 eV": 8.6, "5 eV": 4.7}, "plasmonic_quality_−ε1/ε2_at_633_nm": 0.65, "colour_CIELAB": {"L*": 85, "a*": -1, "b*": 9, "C*": 9}, "sunlight_absorbed_by_an_opaque_piece_percent": 34, "daylight_through_a_10_nm_film_percent": 29, "width_of_hyperbolic_range_eV": 0.0, "absorption_of_a_small_sphere_in_water_um2_per_um3": {"400 to 700 nm": 23, "700 to 1350 nm": 4.4}, "mean_interband_ε2_from_800_to_2500_nm": 41}, "structure": {"cell": {"a": 4.181, "c": 10.988}, "sites": [["Ca", "2g", 0, 0.5, 0.2314], ["Pt", "1a", 0, 0, 0], ["Pt", "1b", 0.5, 0.5, 0], ["Pt", "2g", 0, 0.5, 0.6479], ["Zn", "1c", 0.5, 0.5, 0.5], ["Zn", "2g", 0, 0.5, 0.8718], ["In", "1d", 0, 0, 0.5]], "relaxed_in": "r²SCAN", "starting_structure": "a calculated one from the Alexandria database"}, "ground_state": {"method": "r²SCAN", "program": "dft", "energy_above_hull_meV_per_atom": 52, "magnetic_order": "none"}, "notes_on_the_results": {"notes": ["The free electrons' plasma energy is 4.59 eV (4.7 across c and 4.3 along c). The plasmon is given for light polarised across c, where the crystal conducts best. That polarisation's ε₁ first rises through zero at 7.12 eV, but with an ε₂ of 2.6 that is too damped to count as a plasmon. With such a loss a zero counts only if its width is under a fifth of its energy, and this one's width is 1.95 eV. The lowest zero that is sharp, or has little loss, is the plasmon at 9.89 eV.", "For light polarised across c, the ε₂ of the transitions between bands is already over 1 at 0.3 eV, the lowest energy that is looked at, so no onset is given. A clear window, in which it stays under 1 just above the plasmon, is looked for only where the plasmon lies under 5 eV.", "At 633 nm, by axis, ε is −8.0 + 20i across c and −17 + 12i along c. Depending on the polarisation, it reflects 62% across c and 78% along c, a contrast of 15 points by the unrounded values.", "The absorption of a small sphere of it in water has no strong, clear peak between 0.5 and 5 eV, but rises to 92 μm² per μm³ by 5 eV. The sphere's plasmon needs ε₁ near −3.5 and a small ε₂.", "From 3.89 eV to 4.53 eV, ε₁ is negative for one polarisation and positive for another, and that is the widest of several such stretches. But to count as hyperbolic it has to be larger in size than ε₂ in both, and no such range is 0.05 eV wide. Within that stretch it comes nearest at 4.24 eV, where ε is −2.3 + 5.5i across c and 1.4 + 6.8i along c."]}, "run_times": {"this_property": ["r²SCAN single point with independent-particle optics (10 atoms, 324 k-points, 162-point k-mesh for the optics, 160 bands, k·p interpolation between the k-points): 91 s on 4 vCPUs (AMD EPYC)."]}}